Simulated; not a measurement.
{"formula": "Sr2IrPt3Ga4", "space_group": "P-4m2", "property": "relaxed structure and formation energy", "method": {"name": "r²SCAN", "program": "our DFT code", "known_error": "On alloys and other crystals with few anions or none in our tests, it missed measured formation enthalpies by 0.05 eV per atom and volumes by 1.5% on average. Its competing phases and elements may have used any of our builds. Put on one zero, their energies agreed within 0.13 meV per atom in nine of ten, but about one magnetic run in fifty ended in another state."}, "notes": ["A learned potential took the relaxation's first steps, and DFT finished it. No distortion of lower symmetry was looked for, except any that an order of spins or orbitals brings, so the crystal may be unstable against one.", "The values with spin–orbit coupling rest on a further run, with no atom moved. All the others leave it out. In our tests on six compounds, our DFT code and VASP differed by 0.01 eV per atom on average in the coupling's effect on the formation energy.", "The hull is built from a list of measured and predicted phases of these elements, in the same method. Most of those were relaxed by a learned potential and then loosely by DFT, which in a few left the potential's cell as it was.", "In our tests the cohesive energies of 22 transition metals missed by 0.4 eV per atom on average, and a compound carries its elements' errors in proportion.", "The states at the Fermi level are averaged over about 0.1 eV.", "A label such as Pt1 counts that element's sites, in the structure's order.", "The formation energy is relative to fcc Sr (ferromagnetic in r²SCAN, unlike the real metal; the moments lower that metal by about 8 meV per Sr atom), fcc Ir, fcc Pt and α-Ga.", "Our list of phases has no other structure of this formula, so none was compared."], "values": {"formation_energy_eV_per_atom": -0.883, "energy_above_hull_meV_per_atom": 0, "cohesive_energy_eV_per_atom": 4.79, "band_gap_eV": 0.0, "states_at_fermi_level_per_eV_per_atom": 0.37, "unenhanced_sommerfeld_coefficient_mJ_per_K2_per_mol_of_atoms": 0.86, "density_g_per_cm3": 10.52, "volume_Å3_per_atom": 19.44, "magnetic_order": "none", "formation_energy_with_spin_orbit_eV_per_atom": -0.86, "band_gap_with_spin_orbit_eV": 0.0, "states_at_fermi_level_with_spin_orbit_per_eV_per_atom": 0.38, "dimensions_of_bonding": 3, "is_polar": false, "nearest_neighbours_Å": {"Ir–Ga": 2.52, "Pt–Ga": 2.52, "Sr–Ga": 3.3}, "neighbours": {"Sr": "8 Ga (4 at 3.30 and 4 at 3.42 Å), 6 Pt (4 at 3.32 and 2 at 3.34 Å) and 2 Ir at 3.34 Å", "Ir": "4 Ga at 2.52 Å, 4 Pt at 3.05 Å and 4 Sr at 3.34 Å [distorted cuboctahedron]", "Pt1": "4 Ga at 2.52 Å, 4 Ir at 3.05 Å and 4 Sr at 3.34 Å [distorted cuboctahedron]", "Pt2": "5 Ga at 2.55 Å and 4 Sr at 3.32 Å", "Ga1 and Ga2": "4 Pt at 2.55 Å, 4 Ga at 3.05 Å and 4 Sr at 3.42 Å [distorted cuboctahedron]", "Ga3": "2 Ir at 2.52 Å, 3 Pt (2 at 2.52 and 1 at 2.55 Å) and 4 Sr at 3.30 Å"}, "lowest_mixture_of_other_formulas": [{"formula": "SrPt2Ga2", "space_group": "P4/nmm", "share_of_atoms": 0.5, "formation_energy_eV_per_atom": -0.935, "structure_is_from": "Alexandria"}, {"formula": "SrIrPtGa2", "space_group": "P4/nmm", "share_of_atoms": 0.5, "formation_energy_eV_per_atom": -0.808, "structure_is_from": "OQMD"}], "energy_above_that_mixture_meV_per_atom": -11}, "structure": {"cell": {"a": 4.319, "c": 10.417}, "sites": [["Sr", "2g", 0, 0.5, 0.2449], ["Ir", "1a", 0, 0, 0], ["Pt", "1b", 0.5, 0.5, 0], ["Pt", "2g", 0, 0.5, 0.6304], ["Ga", "1c", 0.5, 0.5, 0.5], ["Ga", "1d", 0, 0, 0.5], ["Ga", "2g", 0, 0.5, 0.8756]], "relaxed_in": "r²SCAN", "before_relaxation": {"source": "a calculated one from the Alexandria database", "space_group": "P-4m2", "cell": {"a": 4.347, "c": 10.56}, "sites": [["Sr", "2g", 0, 0.5, 0.2444], ["Ir", "1a", 0, 0, 0], ["Pt", "1b", 0.5, 0.5, 0], ["Pt", "2g", 0, 0.5, 0.6315], ["Ga", "1c", 0.5, 0.5, 0.5], ["Ga", "1d", 0, 0, 0.5], ["Ga", "2g", 0, 0.5, 0.8749]]}}, "notes_on_the_results": {"notes": ["The relaxed crystal is itself among the listed phases, one from Alexandria.", "No lower state came from starting with parallel spins."]}, "run_times": {"relaxation_and_ground_state": ["The learned potential PET-MAD, first guess at the structure, which DFT may not use (10 atoms): 18 s on 4 vCPUs (AMD EPYC).", "Our DFT code, r²SCAN single point, 5 runs (10 atoms): from 11 s (192 k-points, light settings) to 22 s (192 k-points, spin-polarised, light settings) on 4 vCPUs (AMD EPYC), summing to 92 s.", "Our DFT code, r²SCAN relaxation (10 atoms, 196 k-points, 5 steps): 25 s on 4 vCPUs (AMD EPYC).", "Our DFT code, r²SCAN relaxation (10 atoms, 432 k-points, 5 steps): 18 s on 16 vCPUs (AMD EPYC).", "Our DFT code, r²SCAN single point with band energies (10 atoms, 256 k-points, bands at 115 k-points): 15 s on 16 vCPUs (AMD EPYC).", "Our DFT code, r²SCAN single point with density of states (10 atoms, 147 k-points, 1,176-point k-mesh for the density of states): 13 s on 16 vCPUs (AMD EPYC).", "Our DFT code, r²SCAN+SOC single point with density of states (10 atoms, 147 k-points, 1,176-point k-mesh for the density of states): 39 s on 16 vCPUs (AMD EPYC).", "Together these used 32 vCPU-minutes."]}}